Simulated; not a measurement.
{"material": "AlN with Ga on 4.17% of the cation sites and Y on 4.17% of the cation sites, stress-free", "series": ["AlN with 2 X on cation sites and 2 Y on cation sites, in a cell of 48 formula units, stress-free: the element X changes", "AlN with 2 Ga on cation sites and 2 X on cation sites, in a cell of 48 formula units, stress-free: the element X changes", "AlN with n Ga on cation sites and n Y on cation sites, in a cell of 48 formula units, stress-free: the number n changes"], "method": "Plane-wave PAW DFT in our DFT code, with static nuclei, in a neutral periodic cell of 48 formula units, Al44Ga2Y2N48. Structures were searched with the learned potential PET-MAD, which also proposed the steps, and relaxed on r²SCAN+rVV10's forces at the k-point (¼, ¼, ¼). Values in r²SCAN, PBEsol and LDA are each relaxed again in that functional, on its own lattice, and HSE06's are single points on the r²SCAN+rVV10 structures. Energies, gaps and charges are taken on four k-points that include Γ, after a search for lower electronic states, which also tries spin in the main method, and in the others if the gap is narrow. A gap is between the last filled and the first empty level there, a defect's included. The smooth cutoff is centred at 570 eV, or 510 eV in HSE06. The cell's size and c/a are free, and it keeps its hexagonal or cubic shape. The cations are in one fixed quasi-random arrangement. Coordinations are Hoppe's effective ones, with their weighted bond lengths. The layered structure is the wurtzite's own cell, relaxed with each column's mean buckling held at zero, so it needn't be a minimum. Rock salt and zinc blende have a quasi-random arrangement of their own. Two cells' levels are lined up by the mean electrostatic potential at their N atoms. There is no vibrational, surface or interface energy.", "known_errors": ["The checks against measurements give mean differences, for r²SCAN+rVV10 unless another method is named. Our marks were set beforehand. A value's is in brackets, and changes between compositions or stresses have to be within 50% of their size, with 80% going the right way.", "The lattice constant a, against AlScN and GaScN films: 0.8% off on 13 values (mark 1%); the changes are 31% off; 9 of 9 go the right way. This met our marks.", "The ratio c/a, against AlScN, AlBN, GaScN and ZnMgO films: 0.9% off on 20 values (mark 1.5%); the changes are 33% off; 12 of 12 go the right way. This met our marks.", "The HSE06 gap, against AlScN, AlBN, AlYN and ZnMgO films: 12% off on 13 values (mark 10%); the changes are 39% off; 7 of 8 go the right way. This missed our marks.", "The dopant's share past which rock salt is lower than wurtzite, against where it first appears in films: 33% off on 4 values (mark 25%). This missed our marks. It's 49% against 35 to 40% in AlScN, 37% against 58% in ZnMgO, and 19% against 30% in AlCrN.", "Other dopants weren't checked, nor the effects of vacancies or strain.", "VASP's r²SCAN+rVV10 differs by 1% on 7 energies (of 339 meV per formula unit on average).", "In undoped crystals, on 33 energies (of 350 meV per formula unit on average), the differences from the RPA are 3% for r²SCAN+rVV10, 5% for r²SCAN, 9% for PBEsol, 6% for LDA and 4% for HSE06.", "A doped cell's stress-free phases are searched twice, the second time harder. So a lower form may remain.", "Another quasi-random arrangement of the dopants changed 36 energies between phases by 5% on average, and 27 meV per formula unit at most."], "energy_over_the_wurtzite_phase_meV_per_formula_unit": {"layered hexagonal (held flat)": {"r²SCAN+rVV10": 235.1, "r²SCAN": 244.9, "PBEsol": 197.7, "LDA": 196.4, "HSE06": 231.9, "methods_agree_on_the_sign": "yes"}, "rock salt": {"r²SCAN+rVV10": 355.4, "r²SCAN": 397.6, "PBEsol": 259.8, "LDA": 249.6, "HSE06": 348.1, "methods_agree_on_the_sign": "yes"}, "zinc blende": {"r²SCAN+rVV10": 51.2, "r²SCAN": 51.6, "PBEsol": 47.6, "LDA": 48.1, "HSE06": 55.9, "methods_agree_on_the_sign": "yes"}}, "lowest_of_these": {"r²SCAN+rVV10": "wurtzite", "r²SCAN": "wurtzite", "PBEsol": "wurtzite", "LDA": "wurtzite", "HSE06": "wurtzite"}, "changes": {"from": "AlN, stress-free", "the layered hexagonal (held flat) phase's energy over the wurtzite phase's, in meV per formula unit": {"r²SCAN+rVV10": 17.7, "r²SCAN": 17.5, "PBEsol": 13.0, "LDA": 15.2, "HSE06": 16.0, "methods_agree_on_the_sign": "yes"}, "the rock salt phase's energy over the wurtzite phase's, in meV per formula unit": {"r²SCAN+rVV10": 54.5, "r²SCAN": 55.4, "PBEsol": 51.1, "LDA": 55.6, "HSE06": 57.7, "methods_agree_on_the_sign": "yes"}, "the zinc blende phase's energy over the wurtzite phase's, in meV per formula unit": {"r²SCAN+rVV10": 3.3, "r²SCAN": 3.3, "PBEsol": 3.1, "LDA": 3.0, "HSE06": 3.6, "methods_agree_on_the_sign": "yes"}, "the wurtzite phase's gap, in eV": {"r²SCAN+rVV10": -0.44, "r²SCAN": -0.43, "PBEsol": -0.36, "LDA": -0.41, "HSE06": -0.38, "methods_agree_on_the_sign": "yes"}, "the wurtzite phase's last filled and first empty levels, in eV": {"HSE06": [0.06, -0.32]}}, "phases": {"wurtzite": {"search": "PET-MAD relaxed 51 starts, of which 51 kept this phase, and r²SCAN+rVV10 refined 2.", "r²SCAN+rVV10": {"a_A": 3.137, "c_A": 5.011, "c_over_a": 1.598, "mean_u": 0.3824, "least_and_most_buckling_of_a_column_A": [0.41, 0.63], "volume_per_cation_site_A3": 21.35, "by_element": {"Al": {"coordination": 4.0, "bond_A": 1.894, "bader_charge_e": 2.5}, "Ga": {"coordination": 4.0, "bond_A": 1.95, "bader_charge_e": 1.64}, "Y": {"coordination": 4.0, "bond_A": 2.176, "bader_charge_e": 1.97}, "N": {"coordination": 3.9, "bond_A": 1.9, "bader_charge_e": -2.44}}}, "r²SCAN": {"a_A": 3.141, "c_A": 5.018}, "PBEsol": {"a_A": 3.145, "c_A": 5.019}, "LDA": {"a_A": 3.12, "c_A": 4.979}, "gap_eV": {"r²SCAN+rVV10": 4.45, "r²SCAN": 4.47, "PBEsol": 3.75, "LDA": 4.01, "HSE06": 5.25}}, "layered hexagonal (held flat)": {"r²SCAN+rVV10": {"a_A": 3.322, "c_A": 4.205, "c_over_a": 1.266, "mean_u": 0.5, "least_and_most_buckling_of_a_column_A": [0.0, 0.0], "volume_per_cation_site_A3": 20.1, "by_element": {"Al": {"coordination": 4.6, "bond_A": 1.95, "bader_charge_e": 2.52}, "Ga": {"coordination": 4.6, "bond_A": 2.008, "bader_charge_e": 1.71}, "Y": {"coordination": 4.9, "bond_A": 2.186, "bader_charge_e": 1.96}, "N": {"coordination": 4.5, "bond_A": 1.957, "bader_charge_e": -2.47}}}, "r²SCAN": {"a_A": 3.325, "c_A": 4.212}, "PBEsol": {"a_A": 3.333, "c_A": 4.208}, "LDA": {"a_A": 3.308, "c_A": 4.168}, "gap_eV": {"r²SCAN+rVV10": 3.52, "r²SCAN": 3.54, "PBEsol": 2.9, "LDA": 3.14, "HSE06": 4.26}, "last_filled_and_first_empty_levels'_shifts_from_the_wurtzite_phase_eV": {"HSE06": [1.18, 0.19]}}, "rock salt": {"search": "PET-MAD relaxed 51 starts, of which 51 kept this phase, and r²SCAN+rVV10 refined 2.", "r²SCAN+rVV10": {"a_A": 4.092, "volume_per_cation_site_A3": 17.13, "by_element": {"Al": {"coordination": 5.9, "bond_A": 2.032, "bader_charge_e": 2.54}, "Y": {"coordination": 6.0, "bond_A": 2.211, "bader_charge_e": 1.97}, "Ga": {"coordination": 6.0, "bond_A": 2.082, "bader_charge_e": 1.77}, "N": {"coordination": 5.9, "bond_A": 2.038, "bader_charge_e": -2.48}}}, "r²SCAN": {"a_A": 4.097}, "PBEsol": {"a_A": 4.101}, "LDA": {"a_A": 4.067}, "gap_eV": {"r²SCAN+rVV10": 4.38, "r²SCAN": 4.41, "PBEsol": 3.72, "LDA": 3.72, "HSE06": 5.09}, "last_filled_and_first_empty_levels'_shifts_from_the_wurtzite_phase_eV": {"HSE06": [0.86, 0.7]}}, "zinc blende": {"search": "PET-MAD relaxed 51 starts, of which 51 kept this phase, and r²SCAN+rVV10 refined 2.", "r²SCAN+rVV10": {"a_A": 4.407, "volume_per_cation_site_A3": 21.4, "by_element": {"Al": {"coordination": 4.0, "bond_A": 1.896, "bader_charge_e": 2.49}, "Y": {"coordination": 4.0, "bond_A": 2.178, "bader_charge_e": 1.95}, "Ga": {"coordination": 4.0, "bond_A": 1.952, "bader_charge_e": 1.62}, "N": {"coordination": 3.9, "bond_A": 1.901, "bader_charge_e": -2.43}}}, "r²SCAN": {"a_A": 4.412}, "PBEsol": {"a_A": 4.417}, "LDA": {"a_A": 4.382}, "gap_eV": {"r²SCAN+rVV10": 3.67, "r²SCAN": 3.71, "PBEsol": 3.03, "LDA": 3.06, "HSE06": 4.37}, "last_filled_and_first_empty_levels'_shifts_from_the_wurtzite_phase_eV": {"HSE06": [-0.04, -0.92]}}}, "r²SCAN+rVV10_structure_of_the_wurtzite_phase": {"cell_A": [[9.41, 0.0, 0.0], [0.0, 10.866, 0.0], [0.0, 0.0, 10.022]], "fractional_positions": {"Al": "0.0001 0.0012 0.9997; 0.1660 0.2489 0.9998; 0.0019 0.1660 0.2505; 0.1604 0.4145 0.2454; 0.9971 0.9999 0.5006; 0.1608 0.2467 0.4999; 0.9999 0.1664 0.7496; 0.1640 0.4160 0.7568; 0.9983 0.5007 0.0001; 0.1646 0.7512 0.0007; 0.0039 0.6685 0.2498; 0.1651 0.9183 0.2484; 0.9954 0.4983 0.4995; 0.1645 0.7568 0.4997; 0.0017 0.6660 0.7498; 0.1655 0.9172 0.7512; 0.3322 0.0011 0.0001; 0.4997 0.2462 0.0009; 0.3306 0.1673 0.2495; 0.5056 0.4057 0.2450; 0.5064 0.2442 0.4981; 0.3321 0.1668 0.7501; 0.3325 0.5006 0.0034; 0.4956 0.7549 0.9951; 0.3287 0.6765 0.2459; 0.4960 0.9229 0.2484; 0.5002 0.7579 0.5076; 0.3307 0.6691 0.7568; 0.5001 0.9196 0.7515; 0.6675 0.0005 0.9997; 0.8345 0.2488 0.0001; 0.6686 0.1639 0.2494; 0.8357 0.4097 0.2499; 0.6704 0.9992 0.5000; 0.8336 0.2489 0.4991; 0.6680 0.1655 0.7500; 0.8359 0.4144 0.7504; 0.6688 0.4939 0.9956; 0.8388 0.7531 0.9954; 0.8386 0.9205 0.2489; 0.6725 0.4958 0.5067; 0.8349 0.7499 0.5075; 0.6668 0.6672 0.7513; 0.8340 0.9181 0.7508", "Ga": "0.3323 0.0014 0.4998; 0.4991 0.4137 0.7563", "Y": "0.3347 0.5005 0.4905; 0.6655 0.6656 0.2449", "N": "0.0021 0.0035 0.1893; 0.1660 0.2495 0.1885; 0.9973 0.1632 0.4410; 0.1432 0.4048 0.4313; 0.0000 0.0003 0.6908; 0.1661 0.2509 0.6913; 0.0003 0.1665 0.9393; 0.1651 0.4162 0.9470; 0.9966 0.5019 0.1895; 0.1637 0.7525 0.1890; 0.0002 0.6662 0.4421; 0.1599 0.9197 0.4384; 0.0005 0.4996 0.6906; 0.1664 0.7513 0.6905; 0.0018 0.6656 0.9384; 0.1660 0.9171 0.9411; 0.3295 0.0035 0.1908; 0.4990 0.2415 0.1894; 0.3325 0.1727 0.4396; 0.5257 0.4033 0.4322; 0.3321 0.0002 0.6952; 0.5003 0.2446 0.6887; 0.3323 0.1669 0.9398; 0.4979 0.4138 0.9498; 0.3351 0.5011 0.2010; 0.4798 0.7652 0.1794; 0.3343 0.6934 0.4331; 0.5061 0.9195 0.4393; 0.3282 0.5025 0.7103; 0.4976 0.7519 0.6981; 0.3307 0.6675 0.9449; 0.5000 0.9210 0.9395; 0.6682 0.9985 0.1900; 0.8363 0.2453 0.1906; 0.6711 0.1622 0.4396; 0.8334 0.4155 0.4409; 0.6676 0.9995 0.6903; 0.8335 0.2491 0.6897; 0.6675 0.1668 0.9403; 0.8364 0.4141 0.9384; 0.6703 0.4756 0.1798; 0.8551 0.7618 0.1818; 0.6651 0.6658 0.4663; 0.8339 0.9136 0.4409; 0.6702 0.4993 0.6964; 0.8353 0.7510 0.6968; 0.6666 0.6664 0.9475; 0.8338 0.9192 0.9392"}}, "run_times": ["one phase's search with PET-MAD, and its r²SCAN+rVV10 relaxations in our DFT code, 6 runs (96 atoms): 95 to 266 s each on 8 vCPUs (AMD EPYC, AMD EPYC 9755, Intel Xeon).", "one route's r²SCAN+rVV10 relaxations and elastic bands in our DFT code, with starts and steps from PET-MAD (96 atoms): 1,586 s on 8 vCPUs (AMD EPYC 9755).", "r²SCAN+rVV10 single points in our DFT code, with a search for lower electronic states and Bader charges (96 atoms): 741 s on 8 vCPUs (AMD EPYC 9755).", "the phases, bands and saddle relaxed again in r²SCAN, in our DFT code, with steps from PET-MAD (96 atoms): 398 s on 8 vCPUs (AMD EPYC 9755).", "r²SCAN single points in our DFT code, with a search for lower electronic states (96 atoms): 323 s on 8 vCPUs (AMD EPYC 9755).", "the phases, bands and saddle relaxed again in PBEsol, in our DFT code, with steps from PET-MAD (96 atoms): 324 s on 8 vCPUs (AMD EPYC 9755).", "PBEsol single points in our DFT code, with a search for lower electronic states (96 atoms): 75 s on 8 vCPUs (AMD EPYC 9755).", "the phases, bands and saddle relaxed again in LDA, in our DFT code, with steps from PET-MAD (96 atoms): 426 s on 8 vCPUs (AMD EPYC 9755).", "LDA single points in our DFT code, with a search for lower electronic states (96 atoms): 55 s on 8 vCPUs (AMD EPYC 9755).", "HSE06 single points in our DFT code, with a search for lower electronic states (96 atoms): 32 s on one H100."]}